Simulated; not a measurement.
{"formula": "MoMnNi2", "space_group": "I4/mmm", "property": "magnetic ground state among collinear orders", "method": {"name": "r²SCAN", "program": "dft", "known_error": "On metals of V to Ni other than oxides and halides in our tests, it told rightly whether a magnet has a net moment or is an antiferromagnet in 82 of 96, made strong magnets' net moments 14% too large on average, and gave moments to 13 of 22 that have no magnetic order. Its competing phases and elements may have used any of our builds. Put on one zero, their energies agreed within 0.13 meV per atom in nine of ten, but about one magnetic run in fifty ended in another state."}, "notes": ["The moments are spins alone, and a site's is that within a sphere whose radius is about 0.4 of its atom's shortest bond.", "Plain r²SCAN's moments in the antiferromagnetic metals that we tested were about right where the measured ones are large, but 1 to 2 μB too high where those are about 2 μB or less. Plain r²SCAN also gives moments, small or large, to many metals that have no magnetic order."], "caution": "Some of these results are doubtful; see the notes after them.", "structure": {"cell": {"a": 3.626, "c": 7.454}, "sites": [["Mo", "2a", 0, 0, 0], ["Mn", "2b", 0, 0, 0.5], ["Ni", "4d", 0, 0.5, 0.25]], "relaxed_in": "r²SCAN", "starting_structure": "a calculated one from the Alexandria database"}, "values": {"magnetic_order": "antiferromagnetic", "kind_of_order_is_decided_in_this_method": true, "net_moment_μB_per_formula_unit": 0.0, "site_moments_μB": {"Mo": [0.99, -0.99], "Mn": [3.09, -3.09]}, "list_of_orders": [{"order": "the ground state's order (spins opposed in none of the Mn–Mn pairs at 3.62 Å, all at 4.52 Å and none at 7.44 Å)", "energy_meV_per_magnetic_atom": -38}, {"order": "parallel spins on Mn with Mo opposed", "energy_meV_per_magnetic_atom": 0}, {"order": "spins opposed in all of the Mn–Mn pairs at 3.62 Å, half at 4.52 Å and none at 7.44 Å", "energy_meV_per_magnetic_atom": 142}, {"order": "spins opposed in all of the Mn–Mn pairs at 3.62 Å, half at 4.52 Å and all at 7.44 Å", "energy_meV_per_magnetic_atom": 155}]}, "ground_state": {"method": "r²SCAN", "program": "dft", "energy_above_hull_meV_per_atom": 154}, "notes_on_the_results": {"notes": ["By their coarse meshes of k-points, the list's energies can be several meV off.", "Spins are parallel out to 3.63 Å, and opposed in all of the Mn–Mn pairs at 4.52 Å and in none at 5.13 Å. The spins form alternating (001) layers, 3.7 Å apart.", "This is the lowest state found from eight collinear starts. The list's distances and energies, per Mn, are from rougher runs with fewer k-points, on the structure relaxed from parallel spins. With the two compared states relaxed and with the full k-points, this state lies 36 meV per Mn below the state whose large Mn spins are parallel. The list leaves out further states, from +171 up."]}}